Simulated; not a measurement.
{"formula": "MgVRuRh", "space_group": "F-43m", "property": "relaxed structure and formation energy", "method": {"name": "r²SCAN", "program": "dft", "known_error": "On alloys and other crystals with few anions or none in our tests, it missed measured formation enthalpies by 0.05 eV per atom and volumes by 1.5% on average. Its competing phases and elements may have used any of our builds. Put on one zero, their energies agreed within 0.13 meV per atom in nine of ten, but about one magnetic run in fifty ended in another state."}, "notes": ["A learned potential took the relaxation's first steps, and DFT finished it. No distortion of lower symmetry was looked for, except any that an order of spins or orbitals brings, so the crystal may be unstable against one.", "The hull is built from a list of measured and predicted phases of these elements, in the same method. Most of those were relaxed by a learned potential and then loosely by DFT, which in a few left the potential's cell as it was.", "In our tests the cohesive energies of 22 transition metals missed by 0.4 eV per atom on average, and a compound carries its elements' errors in proportion.", "The states at the Fermi level are averaged over about 0.1 eV.", "Our list of phases has no other structure of this formula, so none was compared."], "structure": {"cell": {"a": 6.04}, "sites": [["Mg", "4a", 0, 0, 0], ["V", "4b", 0.5, 0.5, 0.5], ["Ru", "4c", 0.25, 0.25, 0.25], ["Rh", "4d", 0.75, 0.75, 0.75]], "relaxed_in": "r²SCAN", "before_relaxation": {"source": "a calculated one from the Alexandria database", "space_group": "F-43m", "cell": {"a": 6.09}, "sites": [["Mg", "4a", 0, 0, 0], ["V", "4b", 0.5, 0.5, 0.5], ["Ru", "4c", 0.25, 0.25, 0.25], ["Rh", "4d", 0.75, 0.75, 0.75]]}}, "values": {"formation_energy_eV_per_atom": -0.402, "energy_above_hull_meV_per_atom": 55, "cohesive_energy_eV_per_atom": 4.93, "band_gap_eV": 0.0, "states_at_fermi_level_per_eV_per_atom": 0.07, "unenhanced_sommerfeld_coefficient_mJ_per_K2_per_mol_of_atoms": 0.18, "density_g_per_cm3": 8.42, "volume_Å3_per_atom": 13.77, "magnetic_order": "none", "dimensions_of_bonding": 3, "is_polar": false, "nearest_neighbours_Å": {"Mg–Rh": 2.62, "V–Ru": 2.62}, "neighbours": {"Mg": "4 Rh at 2.62 Å, 4 Ru at 2.62 Å and 6 V at 3.02 Å", "V": "4 Ru at 2.62 Å, 4 Rh at 2.62 Å and 6 Mg at 3.02 Å", "Ru": "4 V at 2.62 Å, 4 Mg at 2.62 Å and 6 Rh at 3.02 Å", "Rh": "4 Mg at 2.62 Å, 4 V at 2.62 Å and 6 Ru at 3.02 Å"}, "lowest_mixture_of_other_formulas": [{"formula": "Mg2VRh3", "space_group": "Cmmm", "share_of_atoms": 0.5, "formation_energy_eV_per_atom": -0.553, "structure_is_by_analogy": true}, {"formula": "MgV2Ru3", "space_group": "P4/mmm", "share_of_atoms": 0.5, "formation_energy_eV_per_atom": -0.361, "structure_is_from": "OQMD"}], "energy_above_that_mixture_meV_per_atom": 55}, "notes_on_the_results": {"notes": ["The formation energy is relative to hcp Mg, bcc V, hcp Ru and fcc Rh.", "No lower state came from starting with parallel spins.", "It has no gap, as the valence and conduction bands overlap, by at least 0.45 eV."]}, "run_times": {"relaxation_and_ground_state": ["The learned potential PET-OMat, first guess at the structure, which DFT may not use (4 atoms): 10 s on 4 vCPUs (AMD EPYC).", "r²SCAN single point, 4 runs (4 atoms): from 6 s (8×8×8 k-mesh, light settings) to 8 s (6×6×6 k-mesh, spin-polarised) on 4 vCPUs (AMD EPYC), summing to 27 s.", "r²SCAN relaxation, 2 runs (4 atoms): 10 s (9×9×9 k-mesh, 5 steps) and 14 s (16×16×16 k-mesh, 2 steps) on 4 vCPUs (AMD EPYC).", "r²SCAN single point with band energies, 3 runs (4 atoms, 9×9×9 k-mesh): from 6 s (bands at 8 k-points) to 12 s (bands at 415 k-points) on 4 vCPUs (AMD EPYC), summing to 29 s.", "Together these used 6.0 vCPU-minutes."]}}